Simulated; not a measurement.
{"formula": "Ca2LaMn2O7", "space_group": "Cmcm", "property": "magnetic moments under pressure", "method": {"name": "r²SCAN+U (U = 1.7 eV on Mn), from cells of slightly less and more volume with the shape and atoms relaxed, at 0 K", "program": "dft", "known_error": "In our tests of r²SCAN on three strongly magnetic metals, the net moment's fall with pressure was within 12% of the measured one in two of them, but three times too small in YFe₂, and in 29 crystals whose d ln m/d ln V was 1 or more, another meta-GGA found no magnetic order in half, and typically differed by a factor of two in the rest."}, "notes": ["The remaining notes are on the crystal's structure and ground state.", "r²SCAN+U can choose the wrong magnetic order, or give one to a crystal that really has none."], "caution": "Some of these results are doubtful; see the notes after them.", "values": {"log_moment_slope_with_log_volume": 0.36, "hydrostatic_bulk_modulus_GPa": 161}, "structure": {"cell": {"a": 19.097, "b": 5.507, "c": 5.416}, "sites": [["Ca", "8g", 0.1854, 0.2336, 0.25], ["La", "4c", 0, 0.2528, 0.25], ["Mn", "8g", 0.1029, 0.7491, 0.25], ["O", "4c", 0, 0.6973, 0.25], ["O", "8e", 0.0875, 0, 0], ["O", "8e", 0.3914, 0, 0], ["O", "8g", 0.199, 0.8043, 0.25]], "relaxed_in": "r²SCAN+U (U = 1.7 eV on Mn)", "starting_structure": "a calculated one from the Open Quantum Materials Database"}, "ground_state": {"method": "r²SCAN+U", "program": "dft", "energy_above_hull_meV_per_atom": 3, "magnetic_order": "antiferromagnetic", "kind_of_order_is_decided_in_this_method": false}, "notes_on_the_results": {"notes": ["With 2% less and more volume (steps of 0.02 in ln V), and the shape and atoms relaxed, in the same magnetic order, the pressure changes by +3.37 and −3.07 GPa, which is a bulk modulus of 161 GPa. Each 1% of volume changes a by 0.31%, b by 0.33% and c by 0.36%.", "The integral of the spin density's size, which is 0.64 μB per atom, changes by −0.71% when squeezed and by +0.75% when stretched, so d ln m/d ln V is 0.36.", "Its elastic constants didn't settle whether the structure is mechanically stable, and these results are for it with its symmetry kept.", "The remaining notes are on the crystal's structure and ground state.", "The magnetic order is undecided, since the lowest states are too close to rank with confidence.", "The crystal comes out as a metal with its U, which suits insulators: a U favours moments, and an order of charges or orbitals that would open a gap can be missed."]}, "run_times": {"this_property": ["r²SCAN+U relaxation in a fixed cell, 6 runs (24 atoms, 336 k-points, spin-polarised): from 74 s (2 steps) to 2.3 min (5 steps) on 16 vCPUs (AMD EPYC), summing to 11 min."]}}